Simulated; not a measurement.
{"material": "amorphous ZnSnO₃", "defect": "Y in place of Sn", "method": "These results are calculated by density functional theory, in the hybrid HSE06 unless a key names another functional. The film is modelled by 6 periodic cells, with no surface, which were chosen from 8 for a low energy and a wide gap. First the learned potential PET-MAD-S 1.6 quenched them from the melt at about 60 K/ps, with springs to keep hot anions from pairing. r²SCAN then aged each by keeping whichever of over 100 local disturbances lowered it, and r²SCAN+rVV10 relaxed it to zero stress. Plain r²SCAN then relaxed its atoms once more. Each site is a random Sn atom of a cell. The film only relaxes about the defect, and isn't melted or annealed with it, so an impurity that was there during growth may be bonded otherwise. Our plane-wave PAW DFT code relaxed each charge at fixed volume and spin, first in r²SCAN (500 eV) from distorted starts and from the neighbouring charges' structures, and then in HSE06 (450 eV) from the best of those, at the k-point (¼, ¼, ¼), with Γ too for the band edges. Spin–orbit coupling and zero-point motion are left out. Charged cells have Kumagai and Oba's correction, and vertical levels that of Gake et al., both in our own code, with the film's dielectric constants from perturbation theory in r²SCAN, at Γ in one to three of its cells.", "known_error": "In our tests, mostly on vacancies, H and main-group guests in oxides and nitrides, a site's thermodynamic level in HSE06 moved by 0.05 eV in VASP at the same structures (root mean square), by 0.2 in a cell four times as large, and by 0.2 with 60% more starts, which moved a mean of six sites by 0.1. Most hardly moved, and a few by 1 eV or more. Those starts moved HSE06's vertical levels by 0.4 eV, and formation energies in both HSE06 and r²SCAN by 0.2, apart from two sites in Si₃N₄. Where we compared them, HSE06's gaps of such cells lay from about 1.5 eV under measured ones (SiO₂ and AlN) to about 1 over (Nb₂O₅), so whether a level near an edge is in a real film's gap isn't settled.", "check_against_measurements": "In HSE06, eleven vertical levels in amorphous oxides were 0.9 eV from measured absorption, photoemission and detrapping energies (root mean square), which misses our bar of 0.6, though an absorption also has the attraction that these leave out. The error in a change was 1.2 eV, against 2.1 for predicting none. HSE06's thermodynamic levels in two silicate glasses failed against redox potentials in melts: under 80% of pairs were in order, and changes were worse than predicting none. A melt compensates each charge and these cells don't, and the errors follow the defect's charge, by about 1 eV for each unit.", "definitions": "A level is the Fermi level at which two relaxed charges are equal in energy, whatever barrier lies between them. A vertical level keeps the atoms of its first charge, and has no attraction between electron and hole. Each method's edges are its own highest filled and lowest empty levels of the same cell with nothing added. They can be tail states, and they and the film's own traps can lie on the miscoordinated atoms that a fast quench leaves. U is the level at which a charge gains an electron less that at which it loses one. It is given only at sites where every carrier is on or beside the defect, and the spin on the Y changes in both steps with no bond between anions made or broken, so its mean needn't be the difference of the mean levels. A carrier counts as spread if under about half of it lies in a sphere of 15 atoms' volume. So small a cell can't hold a shallow, hydrogen-like state. A state with no unpaired electron is spin-restricted. Each method has its own state of each charge, which is the lowest that it found, except that one with a spread carrier has to be 0.7 eV lower to count, and one with a carrier trapped elsewhere 0.5 eV. Charges that weren't tried can be lower, as the film itself can trap further carriers. A bond is any contact within 0.45 Å of the covalent radii's sum that no third atom bridges at over 80°. Formation energies have the Fermi level at the method's own valence edge, and exchange atoms with hcp Y and grey Sn. They leave out what the glass itself gained, where undoing the defect shows a gain. If the Y held all the change, its formal valence would be the charge plus 4. An atom's spin or share is that in its Voronoi cell.", "charges_tried": ["0", "−1"], "site": "5 of 6", "place_angstrom": [6.21, 10.0, 2.59], "bonds_of_the_Sn_that_was_there_in_r2scan": "O at 1.96, O at 1.98, O at 2.02, O at 2.06, O at 2.12 Å", "the_host_cells_atoms_by_number_of_bonds_in_r2scan": {"O": {"3": 44, "4": 19}, "Sn": {"5": 6, "6": 15}, "Zn": {"3": 1, "4": 15, "5": 5}}, "structure_before_relaxing_made_from_the_r2scan_host": {"lattice_angstrom": [[10.829, -0.054, -0.116], [-0.051, 10.991, 0.168], [-0.115, 0.17, 10.831]], "positions_angstrom": {"O1": [5.59, 1.34, 6.99], "O2": [10.02, 7.13, 3.83], "O3": [5.53, 1.42, 10.45], "O4": [0.97, 8.15, 5.74], "O5": [3.1, 6.61, 8.19], "O6": [7.96, 2.64, 5.92], "O7": [8.58, 5.85, 9.74], "O8": [3.0, 1.12, 8.79], "O9": [9.78, 3.94, 2.46], "O10": [4.75, 8.95, 3.37], "O11": [2.29, 5.01, 5.63], "O12": [2.45, 0.02, 1.31], "O13": [3.14, 5.42, 10.56], "O14": [0.18, 4.65, 10.52], "O15": [4.3, 9.68, 7.27], "O16": [6.32, 9.38, 0.71], "O17": [3.99, 10.98, 5.03], "O18": [1.65, 11.0, 6.86], "O19": [8.86, 8.48, 10.56], "O20": [10.04, 9.82, 4.89], "O21": [0.06, 1.63, 1.02], "O22": [8.53, 11.06, 10.57], "O23": [6.7, 10.26, 5.08], "O24": [7.37, 0.75, 2.51], "O25": [5.36, 3.75, 1.13], "O26": [0.18, 2.15, 6.53], "O27": [10.34, 6.23, 1.42], "O28": [4.1, 4.98, 3.24], "O29": [10.47, 1.85, 9.08], "O30": [9.43, 8.11, 7.89], "O31": [7.02, 9.9, 8.58], "O32": [8.67, 6.55, 5.96], "O33": [-0.08, 9.27, 1.86], "O34": [9.08, 0.14, 7.23], "O35": [9.76, 4.13, 7.56], "O36": [1.73, 3.93, 8.41], "O37": [1.72, 7.09, 3.13], "O38": [7.68, 6.02, 1.39], "O39": [1.74, 1.89, 4.02], "O40": [0.34, 10.25, 9.75], "O41": [8.08, 3.14, 0.38], "O42": [8.03, 9.15, 2.89], "O43": [6.97, 3.7, 3.3], "O44": [9.81, 1.39, 3.95], "O45": [5.64, 7.29, 9.68], "O46": [4.26, 2.4, 3.42], "O47": [1.15, 7.55, 10.08], "O48": [1.65, 4.16, 2.46], "O49": [5.39, 4.43, 5.74], "O50": [2.81, 2.67, 11.07], "O51": [6.69, 6.54, 3.9], "O52": [7.55, 2.42, 8.59], "O53": [7.12, 5.17, 7.52], "O54": [5.1, 3.88, 8.73], "O55": [4.78, 6.73, 1.62], "O56": [3.26, 2.58, 6.41], "O57": [4.83, 0.5, 1.97], "O58": [1.57, 10.34, 3.98], "O59": [0.53, 6.11, 7.54], "O60": [10.59, 4.4, 4.78], "O61": [3.67, 9.74, 10.33], "O62": [3.77, 7.46, 5.21], "O63": [6.07, 7.85, 6.53], "Sn64": [9.12, 9.78, 8.98], "Sn65": [6.37, 3.23, 7.13], "Sn66": [3.69, 0.75, 10.75], "Sn67": [3.3, 4.15, 1.37], "Sn68": [0.3, 5.53, 3.24], "Sn69": [3.69, 3.75, 4.83], "Sn70": [9.11, 6.01, 7.84], "Sn71": [0.68, 4.13, 6.64], "Sn72": [3.1, 0.59, 3.19], "Sn73": [9.31, 4.73, 0.6], "Sn74": [6.05, 5.35, 2.4], "Sn75": [2.3, 6.93, 6.41], "Sn76": [0.51, 0.6, 5.14], "Sn77": [6.04, 2.21, 2.37], "Sn78": [6.69, 6.14, 5.83], "Sn79": [0.55, 8.67, 3.74], "Sn80": [3.68, 0.59, 6.79], "Sn81": [4.95, 9.14, 5.39], "Sn82": [1.51, 5.75, 9.39], "Sn83": [9.23, 2.17, 7.5], "Zn84": [6.58, 10.94, 10.15], "Zn85": [8.8, 9.61, 1.2], "Zn86": [7.02, 11.01, 6.89], "Zn87": [3.4, 3.05, 8.45], "Zn88": [4.63, 5.74, 9.18], "Zn89": [8.48, 10.83, 4.2], "Zn90": [3.67, 7.14, 3.21], "Zn91": [6.38, 3.17, 10.1], "Zn92": [0.3, 2.49, 2.72], "Zn93": [9.81, 8.19, 5.99], "Zn94": [5.59, 8.6, 8.3], "Zn95": [10.76, 7.73, 0.39], "Zn96": [8.34, 7.21, 2.96], "Zn97": [9.13, 1.87, 10.69], "Zn98": [0.98, 0.76, 8.34], "Zn99": [8.88, 3.23, 4.21], "Zn100": [0.57, 10.82, 0.89], "Zn101": [7.39, 7.23, 10.49], "Zn102": [1.99, 9.17, 9.72], "Zn103": [4.83, 8.13, 0.33], "Zn104": [0.9, 2.86, 10.41], "Y105": [6.21, 10.0, 2.59]}}, "gap_in_hse06_ev": 2.44, "gap_in_r2scan_ev": 1.25, "levels": [{"charges": "0/−1", "above_valence_edge_in_hse06_ev": 0.84, "below_conduction_edge_in_hse06_ev": 1.6, "above_valence_edge_in_r2scan_ev": 0.02, "notes_on_hse06": ["Here the spin changes on the atoms beside the Y, and hardly on the Y itself."]}], "vertical_levels": [{"from_charge": "0", "to_charge": "−1", "above_valence_edge_in_hse06_ev": 2.3, "below_conduction_edge_in_hse06_ev": 0.14}], "states_in_hse06": [{"charge": "0", "unpaired_electrons": 1, "carriers": "on or beside the defect", "lowest_of_the_charges_tried_at_fermi_levels": "below 0.84 eV", "formation_energy_in_r2scan_ev": -2.88, "bonds_of_the_added_Y": "O at 2.11, O at 2.13, O at 2.17, O at 2.25, O at 2.29, O at 2.67 Å", "atoms_with_most_spin": [{"atom": "O23", "spin": 0.9, "from_the_added_atom_angstrom": 2.7, "bonds": "Zn at 2.05, Sn at 2.22, Y at 2.67 Å"}], "other_minima": [{"uncorrected_energy_over_this_in_hse06_ev": 0.43, "unpaired_electrons": 1, "carriers": "some trapped elsewhere in the film"}], "unpaired_electrons_tried_in_either_method": [1], "starts": {"HSE06": 3, "r²SCAN": 10}, "largest_force_ev_per_angstrom": 0.018, "relaxed_positions_of_atoms_that_moved_over_0.15_angstrom": {"O3": [5.53, 1.3, 10.32], "O10": [4.42, 8.94, 3.45], "O16": [6.44, 9.1, 0.64], "O23": [6.57, 10.14, 5.22], "O24": [7.33, 0.77, 2.72], "O42": [8.18, 9.16, 2.91], "O44": [9.94, 1.44, 3.89], "O46": [4.36, 2.33, 3.61], "O62": [3.77, 7.23, 5.3], "Sn81": [4.65, 9.04, 5.43], "Zn84": [6.57, 10.78, 10.21], "Zn89": [8.71, 10.87, 3.89], "Y105": [6.15, 9.84, 2.6]}}, {"charge": "−1", "unpaired_electrons": 0, "lowest_of_the_charges_tried_at_fermi_levels": "above 0.84 eV", "formation_energy_in_r2scan_ev": -2.87, "correction_included_in_hse06_ev": 0.11, "bonds_of_the_added_Y": "O at 2.13, O at 2.14, O at 2.16, O at 2.24, O at 2.30, O at 2.51 Å", "unpaired_electrons_tried_in_either_method": [0], "starts": {"HSE06": 1, "r²SCAN": 9}, "largest_force_ev_per_angstrom": 0.027, "relaxed_positions_of_atoms_that_moved_over_0.15_angstrom": {"O3": [5.52, 1.32, 10.3], "O10": [4.44, 9.01, 3.41], "O16": [6.44, 9.14, 0.64], "O42": [8.21, 9.17, 2.89], "O46": [4.36, 2.32, 3.63], "O57": [4.8, 0.63, 1.91], "Sn77": [6.05, 2.23, 2.52], "Zn84": [6.56, 10.79, 10.18], "Zn101": [7.35, 7.36, 10.57]}}]}